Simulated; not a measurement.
{"case": "As in place of Si at the interface of Ag(111) on Si(111)", "method": "The results below are calculated by density functional theory, and not measured. Each follows the name of its functional. The learned potential PET-MAD relaxed 230 starting structures. From its lowest and displacements of the best, r²SCAN in our DFT code (PAW, 500 eV, Gaussian smearing of 0.1 eV) relaxed 23 to 0.02 eV/Å on a shifted 3×3 k-mesh, and gave the listed sites' values on 6×6. The slab has a dipole correction. Its two ends are held, at the distance that PET-MAD's relaxation or else the clean cell gave, unless r²SCAN's stress across it was over 0.3 GPa and so reset that. HSE06, also in our DFT code, ran on the whole cell at r²SCAN's structures. Its value is its difference from r²SCAN on 4×4, added to r²SCAN's. Taking that on 3×3 instead moves the energies and shifts that are given by up to 0.01 eV. For 3 of HSE06's sites our DFT code warned that a state with a gap or unpaired electrons might lie lower, which wasn't pursued. Band edges are the bulk crystal's in the same functional, placed in the cell by the potential at its atoms. For the lower density, only each region's lowest site, and any undistorted rival of a distorted one, were relaxed again by r²SCAN in a wider cell, with spin where they had it and values on 3×3. The meshes leave a change of under about 0.03 eV between the densities unresolved. A site has spin only where a moment is given. Nothing has spin–orbit coupling.", "check_against_measurements": "This method failed its check against measurements: r²SCAN missed 14 segregation and partition energies at silicides and germanides by 0.46 eV (root mean square), against 0.28 eV for guessing zero, though nearly all of those rest on one study each and about half weren't at equilibrium. Its shifts at the lowest site missed 22 measured changes in the effective barrier, mostly at unknown densities of dopant, by 0.26 eV, against 0.29 eV for guessing no change, and had the right sign for only 11 of the 15 that were 0.1 eV or more. No measurement tested the segregation energy from the semiconductor's interior, which site is lowest, the barriers themselves, or any value in HSE06 or at the lower density.", "numerical_checks": "In 24 cases at contacts, r²SCAN single points in VASP came within 0.08 eV of our DFT code's for one segregation energy each and any shift, and a finer k-mesh moved those by up to 0.04 eV. A longer search found no lower site for that energy but for a form of Se in Si that only a dense sheet can take. A slab thinner by a fifth moved four dopants' energies at one contact by up to 0.07 eV from the semiconductor's interior and 0.13 eV from the metal's.", "limits": "This is one ordered interface at 0 K, with one dopant atom in each cell. It has no steps, dislocations, vacancies, clusters or second phases, which can dominate a real sample, and nothing tests whether so much of the dopant would dissolve.", "interface": "Calculated figures here are r²SCAN's, unless another method is named. Ag (fcc, space group Fm-3m, with a = 4.11 Å before straining) is laid with its (111) face on Si(111), and its [−1 1 0] direction along the semiconductor's [2 1 −3]. The semiconductor has r²SCAN's own lattice, and the contact is strained to fit it, by +0.2% both along that direction and across it. This orientation was picked because it fits a small cell, and needn't be the one in which a real film grows. The Si ends in a plane of 4 Si. The next plane has 7 Ag, and the one over it 7 Ag. The bonds from the semiconductor to the contact, up to 1.2 times the sum of the covalent radii, are 7 Si–Ag of 2.46 to 2.68 Å. The slab has 29 Å of the semiconductor under 14 Å of the contact. The contact's far face is held on the strained crystal's sites, and is bare. Hydrogen closes every bond of the semiconductor's far face. In r²SCAN the Fermi level lies in or close to the valence band, so carriers bend the bands, by 0.04 eV between a depth of 8 Å and where the barrier is read. The learned potential PET-MAD searched over where the contact begins and how the two lie, with single atoms of Ag added or removed, and r²SCAN relaxed 4 of its lowest structures. The lowest of those was taken. Short anneals with that potential then found no lower arrangement of the same atoms. The search may have missed a lower structure, and kept only abrupt ones, so any mixing or further reaction of the two crystals is left out. The structure wasn't compared with a measured one.", "definitions": "The segregation energy is that of the cell with As on the lowest site found at the interface, less that with it on the lowest found in one side's interior, both in place of Si. It is negative where the dopant prefers the interface, which reaches from about 4.5 Å under the boundary to 4.7 Å over it. The boundary is the height at which Si, below, meets Ag. The energies in sites count from that lowest site at the interface. Every cell is neutral and has one dopant, so in an interior too the dopants form a sheet. Its carriers can pass to the other side, 1 to 2 nm away, so that reference isn't a bulk crystal's at a set Fermi level. The shift is the doped cell's barrier for electrons less the clean cell's, from the electrostatic potential at the deep atoms of each side, so that it includes any band bending in the first 1 to 2 nm. The barrier for holes changes by as much the other way. A barrier lies between the Fermi level and a band edge of bulk Si, and is negative where the Fermi level is in that band. As was also tried in place of Ag or as an interstitial, with DFT only where the potential put that near the lowest. Sites that replace different atoms are compared at the chemical potentials that the crystals Si and Ag set.", "warnings": ["Some of these results are doubtful; see the notes after them."], "dopant_density_in_1e14_per_cm2": 1.95, "segregation_energy_eV": {"from the interior of Si": {"r2SCAN": -0.96, "HSE06": -1.08}}, "electron_barrier_shift_eV": {"r2SCAN": -0.12, "HSE06": -0.19}, "lowest_site_at_the_interface": {"relaxed_in": "r2SCAN", "place": "the first atomic layer of Si", "sort": "in place of Si", "height_over_the_boundary_A": -1.3, "neighbours": "3 Si at 2.42 Å and 1 Ag at 2.55 Å", "replaces_atom": 76}, "barriers_eV": {"r2SCAN": {"clean": {"for electrons": 0.64, "for holes": 0.14}, "doped": {"for electrons": 0.52, "for holes": 0.26}}, "HSE06": {"clean": {"for electrons": 0.91, "for holes": 0.24}, "doped": {"for electrons": 0.72, "for holes": 0.43}}}, "at_a_lower_density_in_r2SCAN": {"dopant_density_in_1e14_per_cm2": 0.65, "segregation_energy_eV": {"from the interior of Si": -0.84}, "electron_barrier_shift_eV": -0.02, "neighbours_at_the_interface": "3 Si at 2.41 Å and 1 Ag at 2.55 Å"}, "over_all_sorts_of_site_in_r2SCAN": {"lowest_sort": {"at the interface": "in place of Si", "inside Si": "in place of Si", "inside Ag": "in place of Ag"}, "segregation_energy_eV": {"from the interior of Si": -0.96, "from the interior of Ag": -1.05}, "electron_barrier_shift_eV": -0.12}, "sites": [{"relaxed_in": "r2SCAN", "place": "the interior of Si", "sort": "in place of Si", "height_over_the_boundary_A": -14.5, "neighbours": "4 Si at 2.42 to 2.44 Å", "replaces_atom": 36, "counts_as_the_interface": false, "energy_eV": {"r2SCAN": 0.96, "HSE06": 1.08}, "raises_the_upper_ends_levels_against_the_lowers_by_eV": {"r2SCAN": 0.72}}, {"relaxed_in": "r2SCAN", "place": "the sixth atomic layer of Si", "sort": "in place of Si", "height_over_the_boundary_A": -8.3, "neighbours": "4 Si at 2.42 to 2.44 Å", "replaces_atom": 49, "counts_as_the_interface": false, "energy_eV": {"r2SCAN": 0.79}, "raises_the_upper_ends_levels_against_the_lowers_by_eV": {"r2SCAN": 0.65}}, {"relaxed_in": "r2SCAN", "place": "the third atomic layer of Si", "sort": "in place of Si", "height_over_the_boundary_A": -4.3, "neighbours": "4 Si at 2.43 to 2.47 Å", "replaces_atom": 70, "counts_as_the_interface": true, "energy_eV": {"r2SCAN": 0.45, "HSE06": 0.47}, "electron_barrier_shift_eV": {"r2SCAN": -0.56, "HSE06": -0.77}}, {"relaxed_in": "r2SCAN", "place": "the second atomic layer of Si", "sort": "in place of Si", "height_over_the_boundary_A": -2.0, "neighbours": "4 Si at 2.41 to 2.47 Å", "replaces_atom": 75, "counts_as_the_interface": true, "energy_eV": {"r2SCAN": 0.36}, "electron_barrier_shift_eV": {"r2SCAN": -0.23}}, {"relaxed_in": "r2SCAN", "place": "the second atomic layer of Si", "sort": "in place of Si", "height_over_the_boundary_A": -2.0, "neighbours": "4 Si at 2.41 to 2.46 Å", "replaces_atom": 71, "counts_as_the_interface": true, "energy_eV": {"r2SCAN": 0.4}, "electron_barrier_shift_eV": {"r2SCAN": -0.22}}, {"relaxed_in": "r2SCAN", "place": "the first atomic layer of Si", "sort": "in place of Si", "height_over_the_boundary_A": -1.3, "neighbours": "3 Si at 2.42 Å and 1 Ag at 2.55 Å", "replaces_atom": 76, "counts_as_the_interface": true, "energy_eV": {"r2SCAN": 0.0, "HSE06": 0.0}, "electron_barrier_shift_eV": {"r2SCAN": -0.12, "HSE06": -0.19}}, {"relaxed_in": "r2SCAN", "place": "the first atomic layer of Si", "sort": "in place of Si", "height_over_the_boundary_A": -1.2, "neighbours": "3 Si at 2.43 to 2.44 Å and 2 Ag at 2.76 to 2.87 Å", "replaces_atom": 84, "counts_as_the_interface": true, "energy_eV": {"r2SCAN": 0.15}, "electron_barrier_shift_eV": {"r2SCAN": -0.11}}, {"relaxed_in": "r2SCAN", "place": "the interior of Ag", "sort": "in place of Ag", "height_over_the_boundary_A": 8.3, "neighbours": "12 Ag at 2.88 to 2.95 Å", "replaces_atom": 106, "counts_as_the_interface": false, "energy_eV": {"r2SCAN": 1.05}}], "change_in_an_electrons_potential_energy": {"about": "In r²SCAN, with the dopant on that lowest site: the median over the other atoms in slices of 4 Å, against the deep atoms of Si.", "height_over_the_boundary_A": [-30, -27, -22, -17, -14, -10, -6, -2, 2, 6, 9, 14], "eV": [0.0, 0.0, 0.0, 0.0, 0.0, -0.01, -0.05, -0.02, 0.12, 0.13, 0.12, 0.12]}, "structures": {"about": "Cartesian positions in Å, both relaxed in r²SCAN. The doped one has the lowest site at the interface, and began from PET-MAD's relaxed structure. Atoms count from 1.", "cell": [[7.6993, 0.0, 0.0], [-3.8496, 6.6678, 0.0], [0.0, 0.0, 60.0316]], "boundary_z": 38.22, "held_atoms": [1, 2, 8, 9, 15, 16, 22, 23, 29, 30, 31, 32, 109, 113, 117, 121, 125, 129, 133], "clean": ["Si -1.915 3.324 7.995", "Si 0.009 4.435 8.755", "Si 0.009 4.437 11.108", "Si 1.933 5.549 11.894", "Si 1.932 5.551 14.250", "Si -3.843 6.662 15.036", "Si -3.843 6.664 17.392", "Si -3.840 6.658 7.995", "Si 1.934 1.101 8.755", "Si 1.934 1.103 11.108", "Si 3.858 2.215 11.894", "Si 3.857 2.217 14.250", "Si -1.918 3.329 15.035", "Si -1.919 3.330 17.392", "Si 1.934 3.324 7.995", "Si 3.859 4.435 8.755", "Si 3.859 4.437 11.108", "Si -1.916 5.549 11.894", "Si -1.917 5.551 14.250", "Si 0.007 6.663 15.035", "Si 0.006 6.664 17.392", "Si 0.010 6.658 7.995", "Si 5.784 1.101 8.755", "Si 5.783 1.103 11.108", "Si 0.008 2.215 11.894", "Si 0.008 2.217 14.250", "Si 1.932 3.329 15.035", "Si 1.931 3.330 17.392", "H -1.915 3.324 6.500", "H -3.840 6.658 6.500", "H 1.934 3.324 6.500", "H 0.009 6.658 6.500", "Si 1.931 1.108 18.177", "Si 1.930 1.110 20.534", "Si 3.854 2.222 21.320", "Si 3.853 2.224 23.677", "Si -1.922 3.336 24.462", "Si -1.923 3.337 26.819", "Si 0.001 4.449 27.607", "Si -0.001 4.452 29.965", "Si 1.927 5.562 30.749", "Si 0.006 4.442 18.176", "Si 0.005 4.444 20.533", "Si 1.929 5.556 21.319", "Si 1.927 5.558 23.675", "Si -3.847 6.670 24.459", "Si -3.848 6.671 26.814", "Si 1.924 1.116 27.602", "Si 1.921 1.120 29.959", "Si 3.849 2.230 30.734", "Si 5.780 1.108 18.177", "Si 5.779 1.110 20.534", "Si 0.004 2.222 21.319", "Si 0.003 2.225 23.675", "Si 1.927 3.336 24.462", "Si 1.926 3.339 26.819", "Si 3.852 4.451 27.602", "Si 3.852 4.455 29.959", "Si -1.925 5.568 30.750", "Si 3.855 4.442 18.177", "Si 3.854 4.444 20.534", "Si -1.920 5.556 21.319", "Si -1.922 5.557 23.675", "Si 0.002 6.669 24.462", "Si 0.000 6.671 26.819", "Si 5.776 1.114 27.602", "Si 5.774 1.115 29.958", "Si -0.005 2.229 30.749", "Si 1.925 5.559 33.109", "Si -0.005 0.009 33.897", "Si -0.013 0.021 36.270", "Si 1.930 1.106 37.077", "Si 3.845 2.232 33.087", "Si -1.943 3.350 33.884", "Si -1.956 3.375 36.251", "Si -0.011 4.467 37.017", "Si -1.926 5.574 33.111", "Si 3.857 0.017 33.883", "Si 3.863 0.029 36.250", "Si 5.776 1.165 37.079", "Si -0.014 2.231 33.110", "Si 1.921 3.329 33.880", "Si 1.904 3.327 36.244", "Si 3.799 4.464 37.074", "Ag 4.427 0.705 39.308", "Ag 5.481 2.011 41.710", "Ag -1.100 3.252 44.091", "Ag -0.614 1.641 39.350", "Ag 0.543 2.901 41.732", "Ag 1.641 4.208 44.094", "Ag 4.916 3.604 39.313", "Ag -1.683 4.846 41.733", "Ag -0.564 6.104 44.093", "Ag 2.762 5.418 39.343", "Ag -0.016 0.070 41.738", "Ag 1.103 1.340 44.098", "Ag 2.156 2.571 39.295", "Ag 3.257 3.866 41.704", "Ag 4.379 5.150 44.101", "Ag -0.016 4.507 39.480", "Ag 1.101 5.802 41.734", "Ag 6.042 0.404 44.100", "Ag -2.186 6.464 39.361", "Ag 2.770 1.017 41.707", "Ag 3.848 2.300 44.085", "Ag 0.003 4.527 46.457", "Ag 1.103 5.784 48.823", "Ag 6.060 0.388 51.181", "Ag -0.531 1.673 53.532", "Ag 2.749 5.483 46.462", "Ag 0.002 0.071 48.822", "Ag 1.104 1.348 51.182", "Ag 2.219 2.625 53.532", "Ag 4.395 0.718 46.462", "Ag 5.506 1.974 48.826", "Ag -1.091 3.251 51.180", "Ag 0.019 4.530 53.532", "Ag 2.203 2.622 46.462", "Ag 3.310 3.883 48.824", "Ag 4.417 5.159 51.182", "Ag -2.181 6.435 53.532", "Ag -2.196 6.423 46.461", "Ag 2.751 1.024 48.826", "Ag 3.861 2.298 51.180", "Ag 4.969 3.578 53.532", "Ag -0.540 1.668 46.462", "Ag 0.559 2.931 48.825", "Ag 1.664 4.202 51.183", "Ag 2.769 5.483 53.532", "Ag 4.953 3.564 46.459", "Ag -1.644 4.833 48.823", "Ag -0.538 6.114 51.182", "Ag 4.419 0.720 53.532"], "doped": ["Si -1.915 3.324 7.909", "Si 0.009 4.435 8.669", "Si 0.008 4.439 11.023", "Si 1.933 5.551 11.809", "Si 1.932 5.553 14.165", "Si -3.843 6.665 14.950", "Si -3.844 6.668 17.307", "Si -3.840 6.658 7.909", "Si 1.934 1.101 8.669", "Si 1.933 1.105 11.023", "Si 3.858 2.217 11.809", "Si 3.857 2.220 14.165", "Si -1.918 3.332 14.950", "Si -1.919 3.335 17.307", "Si 1.934 3.324 7.909", "Si 3.859 4.435 8.669", "Si 3.858 4.439 11.023", "Si -1.917 5.551 11.809", "Si -1.918 5.554 14.165", "Si 0.007 6.666 14.950", "Si 0.006 6.668 17.307", "Si 0.010 6.658 7.909", "Si 5.784 1.101 8.669", "Si 5.783 1.105 11.023", "Si 0.008 2.217 11.809", "Si 0.007 2.220 14.165", "Si 1.931 3.332 14.950", "Si 1.931 3.334 17.307", "H -1.915 3.324 6.414", "H -3.840 6.658 6.414", "H 1.934 3.324 6.414", "H 0.009 6.658 6.414", "Si 1.930 1.113 18.092", "Si 1.929 1.116 20.449", "Si 3.853 2.228 21.235", "Si 3.852 2.231 23.592", "Si -1.922 3.342 24.377", "Si -1.923 3.345 26.734", "Si 0.000 4.458 27.522", "Si -0.001 4.462 29.880", "Si 1.926 5.571 30.664", "Si 0.005 4.447 18.092", "Si 0.004 4.450 20.448", "Si 1.928 5.562 21.234", "Si 1.927 5.565 23.591", "Si -3.847 6.676 24.374", "Si -3.849 6.680 26.730", "Si 1.923 1.124 27.517", "Si 1.920 1.128 29.874", "Si 3.848 2.240 30.647", "Si 5.780 1.113 18.092", "Si 5.779 1.116 20.449", "Si 0.004 2.228 21.234", "Si 0.003 2.231 23.591", "Si 1.927 3.343 24.377", "Si 1.926 3.347 26.734", "Si 3.851 4.459 27.518", "Si 3.851 4.464 29.874", "Si -1.925 5.577 30.665", "Si 3.855 4.446 18.092", "Si 3.854 4.449 20.449", "Si -1.921 5.561 21.234", "Si -1.922 5.564 23.591", "Si 0.002 6.676 24.377", "Si 0.000 6.679 26.735", "Si 5.776 1.122 27.518", "Si 5.775 1.125 29.874", "Si -0.004 2.239 30.665", "Si 1.929 5.572 33.024", "Si -0.005 0.020 33.823", "Si -0.010 0.031 36.188", "Si 1.912 1.111 37.061", "Si 3.846 2.242 33.000", "Si -1.939 3.360 33.795", "Si -2.001 3.350 36.150", "As -0.008 4.478 36.934", "Si -1.930 5.586 33.025", "Si 3.856 0.026 33.794", "Si 3.859 0.098 36.148", "Si 5.792 1.159 37.062", "Si -0.011 2.236 33.025", "Si 1.921 3.342 33.794", "Si 1.964 3.313 36.149", "Si 3.810 4.495 37.061", "Ag 4.439 0.707 39.315", "Ag 5.476 2.011 41.719", "Ag -1.100 3.245 44.094", "Ag -0.622 1.630 39.354", "Ag 0.540 2.889 41.723", "Ag 1.635 4.200 44.097", "Ag 4.901 3.598 39.322", "Ag -1.684 4.838 41.722", "Ag -0.565 6.092 44.096", "Ag 2.765 5.404 39.351", "Ag -0.016 0.062 41.737", "Ag 1.101 1.334 44.092", "Ag 2.157 2.543 39.315", "Ag 3.249 3.851 41.714", "Ag 4.380 5.139 44.094", "Ag -0.016 4.500 39.488", "Ag 1.107 5.791 41.724", "Ag 6.037 0.393 44.094", "Ag -2.187 6.458 39.360", "Ag 2.779 1.002 41.716", "Ag 3.845 2.291 44.094", "Ag 0.001 4.520 46.468", "Ag 1.104 5.783 48.826", "Ag 6.060 0.385 51.184", "Ag -0.531 1.673 53.532", "Ag 2.748 5.476 46.462", "Ag 0.003 0.065 48.827", "Ag 1.102 1.345 51.184", "Ag 2.219 2.625 53.532", "Ag 4.393 0.712 46.464", "Ag 5.507 1.969 48.830", "Ag -1.092 3.249 51.182", "Ag 0.019 4.530 53.532", "Ag 2.200 2.613 46.465", "Ag 3.309 3.880 48.825", "Ag 4.416 5.154 51.185", "Ag -2.181 6.435 53.532", "Ag -2.203 6.417 46.461", "Ag 2.749 1.021 48.828", "Ag 3.859 2.295 51.180", "Ag 4.969 3.578 53.532", "Ag -0.544 1.657 46.462", "Ag 0.555 2.926 48.827", "Ag 1.663 4.200 51.183", "Ag 2.769 5.483 53.532", "Ag 4.951 3.558 46.464", "Ag -1.646 4.830 48.826", "Ag -0.539 6.111 51.182", "Ag 4.419 0.720 53.532"]}, "notes_on_the_results": {"warnings": ["In r²SCAN a site about halfway to the interior of Si differs from the like site there by −0.17 eV, so that reference depends on its depth or its neighbours."]}, "run_times": ["r²SCAN relaxation in our DFT code, 24 runs (133 atoms): 164 to 406 s each on 16 vCPUs (AMD EPYC).", "search of the dopant's sites with the learned potential PET-MAD (133 atoms): 365 s on 16 vCPUs (Intel Xeon).", "r²SCAN single point in our DFT code, 22 runs (1 to 133 atoms): 3 to 720 s each on 16 vCPUs (AMD EPYC).", "run in our DFT code that needed a larger machine, 4 runs (133 atoms): 409 to 567 s each on 32 vCPUs (AMD EPYC).", "HSE06 single point in our DFT code, 4 runs (133 atoms): 262 to 610 s each on 60 vCPUs (AMD EPYC, Intel Xeon).", "HSE06 single point in our DFT code, 4 runs (133 atoms): 252 to 355 s each on 32 vCPUs (AMD EPYC).", "r²SCAN relaxation in our DFT code, 3 runs (399 atoms): 496 to 881 s each on 32 vCPUs (AMD EPYC).", "r²SCAN single point in our DFT code, 3 runs (399 atoms): 264 to 958 s each on 32 vCPUs (AMD EPYC).", "r²SCAN band edges of a bulk crystal in our DFT code, 2 runs (2 atoms): 5 s each on 16 vCPUs (AMD EPYC).", "HSE06 band edges of a bulk crystal in our DFT code (2 atoms): 7 s on 16 vCPUs (AMD EPYC)."]}